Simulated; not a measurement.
{"material": "amorphous Zr₆₁Si₂₉Y₁₀ oxide", "nominal_atomic_percent": {"O": 66.1, "Si": 9.83, "Y": 3.39, "Zr": 20.68}, "how_its_cells_were_made": "The learned potential PET-MAD-S 1.6 cooled 6 melts of about 101 atoms (starting temperature 3800 to 4300 K) at 84 to 95 K/ps, with its pressure corrected to DFT's, to 45% of their starting temperature, and then to 300 K in a few ps. VASP, in r²SCAN+rVV10 without spin, then relaxed each glass's atoms and volume at 0 K. Springs kept the hot anions from pairing. So fast a quench leaves more disorder than a real glass has, and the composition may really crystallise or unmix.", "cell": "Number 5 of 6. One cell's values scatter about the glass's.", "atoms_in_the_cell": {"O": 68, "Si": 10, "Y": 4, "Zr": 21}, "structure": {"method": "A learned potential's quench, last relaxed in r²SCAN+rVV10 by our DFT code.", "cubic_cell_side_angstrom": 10.873, "positions_angstrom": {"O": [[7.58, 3.91, 9.4], [4.56, 4.07, 2.68], [8.94, 10.67, 1.83], [7.48, 9.0, 4.26], [1.75, 2.63, 2.96], [4.47, 0.03, 6.33], [9.85, 8.51, 3.24], [0.39, 7.37, 5.64], [0.52, 0.92, 7.37], [0.4, 0.73, 9.97], [9.33, 0.95, 4.23], [7.15, 2.68, 3.67], [5.15, 8.55, 3.06], [5.18, 9.32, 8.49], [8.42, 1.33, 6.52], [1.18, 1.29, 4.94], [9.21, 5.97, 4.95], [10.09, 2.07, 1.84], [6.46, 4.82, 1.13], [10.27, 7.45, 10.57], [4.36, 3.84, 5.32], [8.15, 5.96, 10.7], [4.4, 7.95, 5.94], [1.33, 3.33, 6.82], [2.28, 5.52, 6.09], [9.84, 3.29, 7.62], [1.98, 9.44, 6.68], [8.71, 4.84, 2.39], [2.57, 9.45, 9.32], [7.46, 3.83, 6.28], [3.14, 0.26, 4.08], [5.99, 9.54, 0.72], [0.95, 6.96, 1.89], [8.43, 1.13, 8.94], [2.01, 7.29, 7.96], [9.12, 9.95, 10.19], [3.27, 9.08, 1.08], [0.63, 5.13, 8.73], [2.4, 2.29, 10.35], [4.74, 6.83, 10.8], [6.31, 0.01, 2.94], [6.38, 6.31, 8.43], [3.08, 1.9, 7.78], [4.76, 3.4, 0.01], [8.1, 8.39, 8.45], [1.91, 6.63, 10.46], [6.2, 5.51, 4.26], [5.29, 3.57, 8.28], [2.24, 4.77, 1.58], [4.67, 1.65, 1.99], [0.48, 0.07, 2.97], [9.03, 6.02, 7.86], [0.6, 9.48, 0.54], [6.92, 10.16, 6.74], [9.58, 9.64, 6.22], [4.14, 0.26, 10.42], [2.46, 0.65, 1.78], [10.11, 2.95, 10.11], [3.81, 6.21, 3.99], [3.3, 5.09, 8.74], [2.29, 8.34, 3.66], [10.64, 5.08, 0.46], [0.1, 9.08, 8.67], [7.43, 1.88, 0.57], [7.48, 7.2, 2.05], [10.15, 3.62, 4.67], [5.85, 1.06, 8.27], [7.41, 7.33, 6.17]], "Si": [[0.49, 6.49, 0.42], [9.85, 0.75, 2.75], [7.68, 6.99, 7.75], [1.64, 8.87, 8.16], [1.84, 1.04, 3.39], [10.42, 9.03, 10.24], [1.99, 5.98, 8.97], [7.78, 5.76, 1.4], [4.69, 4.82, 4.09], [5.53, 10.5, 7.48]], "Y": [[7.28, 0.43, 4.83], [10.82, 5.21, 6.4], [0.03, 4.04, 2.45], [3.38, 6.81, 1.84]], "Zr": [[5.84, 7.6, 4.72], [8.72, 10.19, 7.88], [2.48, 7.43, 5.49], [10.28, 1.98, 5.95], [7.36, 9.21, 2.19], [0.74, 8.86, 2.58], [9.4, 4.82, 9.54], [7.36, 2.64, 7.85], [2.49, 0.51, 6.28], [9.16, 1.18, 10.79], [8.04, 4.39, 4.52], [3.13, 3.04, 1.4], [2.11, 0.06, 10.77], [6.3, 2.8, 1.86], [5.82, 5.09, 9.89], [4.65, 8.84, 10.32], [0.7, 2.43, 8.76], [4.42, 10.46, 2.33], [3.27, 3.97, 6.96], [9.31, 8.0, 5.12], [4.38, 2.03, 9.41]]}}, "density": {"method": "The volume that VASP's r²SCAN+rVV10 gave after the learned potential's quench.", "known_error": "It was 4% from the measured density (root mean square) in 45 oxide glasses and dense films.", "g_per_cm3": 4.7}, "thermal_conductivity": {"method": "Calculated by the harmonic theory of Allen and Feldman, in r²SCAN+rVV10 without spin, by our plane-wave PAW DFT code. That relaxed the cell's atoms again at its volume, to 0.003 eV/Å, and found its force constants by perturbation theory, at 500 eV and Γ. They were interpolated to 4×4×4 wavevectors, with the long-ranged forces of the Born charges. A mode's diffusivity sums its couplings to the others by the heat flux, and we gave that sum's delta function a Gaussian's standard deviation of 1.2 meV, which is four spacings of the lower half of the modes. The modes have Bose–Einstein statistics, and the structure is frozen at every temperature. Anharmonicity, the long free paths of sound waves, any electrons' heat and a film's interfaces are left out.", "known_error": "It usually reads low, and it failed its check on films. For about 55 bulk oxide glasses at room temperature, it gave a median 0.8 of the measured value, and 0.65 to 1.1 for eight in ten. About a quarter of those were measured as diffusivities, which we multiplied by our own heat capacities. For 19 oxide and nitride films the median was 0.8 too, but that range was 0.5 to 1.6, and it predicted the changes between one laboratory's films no better than assuming none. In–Zn and In–Ga–Zn oxides read 0.45 to 0.75, and no oxide of Hf or Zr could be checked. Other temperatures are nearly unchecked, and the cold values can be much lower still, as Si₃N₄'s was at 100 K.", "cautions": ["Some of these results are doubtful; see the notes after them."], "at_300_k_w_per_m_k": 0.922, "along_x_y_and_z_at_300_k_w_per_m_k": [0.925, 0.93, 0.911], "by_temperature_w_per_m_k": {"100 K": 0.47, "150 K": 0.648, "200 K": 0.772, "250 K": 0.86, "300 K": 0.922, "400 K": 1.0, "500 K": 1.05, "600 K": 1.08}, "notes_on_the_results": {"cautions": ["In this cell, some interpolated modes away from Γ are imaginary, and are left out."]}}, "dielectric_response": {"method": "Perturbation theory in r²SCAN+rVV10 by our DFT code, on a shifted 2×2×2 mesh, with the ions' part from the harmonic modes at Γ. One soft mode can dominate that part in a cell.", "known_error": "These weren't themselves checked against measurements. In 356 oxide cells both constants were a median 2% above those of a method in VASP, whose static constant erred by about 25% against measured oxides. That one was 1.6 to 1.8 times too high for five of nine films with much La or Zr, and only 0.4 to 0.6 of the four highest measured constants, those of Nb₂O₅, SrTa₂O₆, LaLuO₃ and a bismuth borate.", "electronic_dielectric_constant": 3.98, "static_dielectric_constant": 18.8, "mean_born_charges_e": {"O": -2.3, "Si": 3.59, "Y": 3.87, "Zr": 5.01}}, "run_times": ["r²SCAN+rVV10 relaxation, perturbation theory with a field and Allen–Feldman sums in our DFT code (103 atoms): 533 s on 16 vCPUs (AMD EPYC)."]}